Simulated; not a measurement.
{"series": "β-hydride elimination, as the reaction changes (crystal: GaSb; face: (110); cover of the other sites: none; site: two bonded surface atoms; other atom's group: nothing)", "what_changes": "the reaction", "about": "These values are gathered from the members' own records, and the series may have further members that aren't given here. A pair of members is compared in the methods that have both. The methods disagree on it if two put it in opposite orders, each by more than any stated margin, and it's otherwise too close to tell if one is within that margin. Signs are counted likewise. A percentage is null where the mean size is within the margin. Agreement between methods doesn't show that they're right.", "quantities": [{"quantity": "the reaction energy, in eV", "methods_and_checks": ["Plane-wave PAW DFT on slabs in the DFT code, with no zero-point terms. A learned potential proposed the structures, r²SCAN+rVV10 converged them, and any other method is a single point on those. Too few measurements were found to check this sort of step. Against 2 barriers to ethylene's leaving from ethyl groups on Si(001), with and without Ge, with zero-point terms added and the lowest of our mechanisms for each, r²SCAN+rVV10 was off by 0.06 eV on average (3% of their mean size), and too high in 1. On the same structures the error was 0.17 eV (9%) in HSE06-D3(BJ), 0.16 eV (8%) in rev-vdW-DF2, 0.59 eV (31%) in RPBE. Both references rest on desorption peaks with an assumed prefactor, and are uncertain by about 15%. RPBE has no dispersion term, so can put a state that dispersion binds, as it does a large adsorbed molecule, far too high. The methods' agreement is therefore also counted without it."], "members": [{"member": "C(CH₃)₃* → H* + CH₂C(CH₃)₂(g), at two bonded surface atoms (Ga–C(CH₃)₃ and bare Sb)", "note": "Its own record lists a doubt. The program warned of one of its states in HSE06-D3(BJ).", "r²SCAN+rVV10": 1.12, "HSE06-D3(BJ)": 1.28, "rev-vdW-DF2": 1.0, "RPBE": 0.17}, {"member": "C₂H₅* → H* + C₂H₄(g), at two bonded surface atoms (Ga–C₂H₅ and bare Sb)", "note": "Its own record lists a doubt. Its largest rise ends at a product far above its lowest. The program warned of one of its states in HSE06-D3(BJ).", "r²SCAN+rVV10": 1.51, "HSE06-D3(BJ)": 1.63, "rev-vdW-DF2": 1.37, "RPBE": 0.99}], "agreement": {"margin": 0.03, "all methods but RPBE": {"on_each_member's_sign": {"agree": 2, "disagree": 0}, "on_each_pair's_order": {"agree": 1, "disagree": 0}}, "all methods": {"on_each_member's_sign": {"agree": 2, "disagree": 0}, "on_each_pair's_order": {"agree": 1, "disagree": 0}}, "HSE06-D3(BJ) against r²SCAN+rVV10": {"on_each_member's_sign": {"agree": 2, "disagree": 0}, "on_each_pair's_order": {"agree": 1, "disagree": 0}, "mean_difference": 0.14, "mean_absolute_difference_as_percent_of_the_mean_size": 10.6, "mean_absolute_difference_in_changes_between_members_as_percent_of_their_mean_size": 10.3}, "rev-vdW-DF2 against r²SCAN+rVV10": {"on_each_member's_sign": {"agree": 2, "disagree": 0}, "on_each_pair's_order": {"agree": 1, "disagree": 0}, "mean_difference": -0.13, "mean_absolute_difference_as_percent_of_the_mean_size": 9.9, "mean_absolute_difference_in_changes_between_members_as_percent_of_their_mean_size": 5.1}, "RPBE against r²SCAN+rVV10": {"on_each_member's_sign": {"agree": 2, "disagree": 0}, "on_each_pair's_order": {"agree": 1, "disagree": 0}, "mean_difference": -0.735, "mean_absolute_difference_as_percent_of_the_mean_size": 55.9, "mean_absolute_difference_in_changes_between_members_as_percent_of_their_mean_size": 110.3}}}]}